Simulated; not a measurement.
{"formula": "SrCu2O2", "space_group": "I4_1/amd", "property": "the band gap in the modified Becke–Johnson potential, a semilocal stand-in for a hybrid", "method": {"name": "the mBJ potential, starting from the crystal as relaxed in r²SCAN", "program": "VASP 6.6.1", "run_in": "mBJ", "in_general": "Tran and Blaha's potential (2009) is made for gaps. It is self-consistent on the ground state's structure and magnetic order, without spin–orbit coupling. In our tests against measured gaps, it erred by 0.2 eV without bias for 29 common s–p semiconductors, where r²SCAN was 0.55 too low. mBJ averaged 0.7 too low for wide-gap insulators, 0.4 for empty d shells and 1.3 for copper(I). Open d shells can be far off. VASP gives the potential and its levels, and our own scripts find the band edges.", "caveats": ["The authors of mBJ fitted its two parameters to the measured band gaps of 23 solids, and this crystal may have been among them."]}, "values": {"band_gap_in_mBJ_in_eV": 2.22, "excess_of_the_least_direct_gap_over_the_band_gap_in_mBJ_in_eV": 0}, "structure": {"origin_choice": 2, "cell": {"a": 5.459, "c": 9.795}, "sites": [["Sr", "4a", 0, 0.75, 0.125], ["Cu", "8d", 0, 0, 0.5], ["O", "8e", 0, 0.25, 0.1251]], "relaxed_in": "r²SCAN", "starting_structure": "a calculated one from the Materials Project"}, "notes_on_the_results": {"notes": ["Band gap in mBJ, by VASP, on the structure that r²SCAN gave: 2.22 eV, direct, at Γ.", "The potential's strength c, which follows from the cell's mean of |∇ρ|/ρ, is 1.34. Becke and Johnson's own potential has c = 1.", "Band gap in r²SCAN itself, by our DFT code in the ground state: 2.12 eV, direct, at Γ."]}, "run_times": {"this_calculation": ["VASP, mBJ ground state and band-edge search (10 atoms, 75 k-points): 2.0 min on 16 vCPUs (Intel Xeon)."]}}